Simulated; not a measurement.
{"formula": "YPd6In5", "space_group": "Cmmm", "property": "orbital make-up of the electronic states", "method": {"name": "r²SCAN, with Löwdin's projections of the states", "program": "our DFT code", "known_error": "In our tests on 61 crystals, our DFT code and VASP agreed within 0.05 eV on a centre and 1 point on a share nine times in ten, but another choice of orbitals often changes a share by 10 to 60% of itself, and typically moves a centre by 0.1 eV, or by 0.3 for an early metal's d and 0.7 for a metal's p."}, "notes": ["Our DFT code projects the states on free atoms' orbitals, made orthogonal by Löwdin's method, and our own script averages over energy, so counts and shares are approximate.", "A shell's centre is the mean energy of the middle 80% of its filled states, over all its element's atoms, and its marks are the means around their 10% and 90% points. Its count includes its share of the bonds, so a formally empty shell has one too.", "Energies are from the Fermi level, and states are counted down to −12 eV, or −17 for Y 4d, In 5s and In 5p. A shell may have gaps between its marks, so its centre is a mean and needn't be a level. Weight in a distant band can pull a mark far out, and the centre too.", "Densities of states are of both spins, and are converged to about 5%, except beside narrow peaks and in dips. Those at the Fermi level are averaged over about 0.1 eV, so beside a steep edge they take in its tail.", "The rest of the states lies in shells that aren't named, such as most elements' outer s, or in no orbital, as between the atoms. Most metals' empty p shells aren't projected on, so their neighbours' counts and shares take in part of that weight.", "The d shell of Y is wide enough to take in part of the neighbours' states, so its weight in the filled states and at the Fermi level can be too high.", "These states are calculated without spin–orbit coupling, which would split In 5p."], "structure": {"cell": {"a": 4.681, "b": 13.96, "c": 6.626}, "sites": [["Y", "2a", 0, 0, 0], ["Pd", "4l", 0, 0.5, 0.2617], ["Pd", "8n", 0, 0.1724, 0.2565], ["In", "2d", 0, 0, 0.5], ["In", "4i", 0, 0.3344, 0], ["In", "4j", 0, 0.3364, 0.5]], "relaxed_in": "r²SCAN", "starting_structure": "a calculated one from the Alexandria database"}, "values": {"filled_shells": {"Y 4d": {"electrons_per_atom": 2.0, "centre_eV": -3.08, "lower_mark_eV": -6.2, "upper_mark_eV": -0.4}, "Pd 4d": {"electrons_per_atom": 9.4, "centre_eV": -3.33, "lower_mark_eV": -4.7, "upper_mark_eV": -2.0}, "In 5s": {"electrons_per_atom": 1.0, "centre_eV": -6.56, "lower_mark_eV": -8.7, "upper_mark_eV": -2.1}, "In 5p": {"electrons_per_atom": 2.1, "centre_eV": -3.56, "lower_mark_eV": -7.2, "upper_mark_eV": -0.6}}, "states_at_the_fermi_level_per_eV_per_atom": 0.33, "mean_states_per_eV_per_atom_in_ranges_from_the_fermi_level": {"−1.5 to 0 eV": 0.43, "−0.3 to 0 eV": 0.35, "0 to 0.3 eV": 0.32, "0 to 1.5 eV": 0.3}, "shares_at_the_fermi_level_percent": {"In 5p": 39, "Pd 4d": 28, "Y 4d": 13, "In 5s": 9, "the rest": 10}, "states_at_the_fermi_level_per_eV_per_atom_of_its_element": {"Y 4d": 0.51, "Pd 4d": 0.19, "In 5s": 0.071, "In 5p": 0.31}}, "ground_state": {"method": "r²SCAN", "program": "our DFT code", "energy_above_hull_meV_per_atom": 18, "magnetic_order": "none"}, "notes_on_the_results": {"notes": ["Within 1.5 eV of the Fermi level the density of states, per eV and atom and averaged over about 0.1 eV, is highest (0.59) at −1.00 eV. It stays above half of that from −1.38 to +0.68 eV. Within 1.5 eV of the Fermi level it is lowest (0.20) at the lower end of that range."]}, "run_times": {"this_property": ["Our DFT code, r²SCAN single point with density of states (12 atoms, 384 k-points, 2,250-point k-mesh for the density of states): 52 s on 16 vCPUs (AMD EPYC)."]}}